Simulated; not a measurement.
{"material": "YPt₂ on c-BN(110)", "family": "contacts to nitride semiconductors", "design": {"semiconductor": "c-BN", "face": "(110)", "contact": "YPt2"}, "name": "YPt₂ on c-BN(110)", "semiconductor": "c-BN", "semiconductor_face": "(110)", "contact": "YPt2", "contact_structure": "relaxed from COD 2310882", "contact_space_group": "Fd-3m", "spin": "none, so any magnetic order is left out", "terminating_element": null, "segregated_element": null, "method": "Periodic cells of alternating semiconductor and contact, each with two interfaces and its own orientation of the contact, which takes the strain. The learned potential PET-MAD chose each cell's endings and arrangement. Our DFT code then relaxed all but the semiconductor's middle in r²SCAN (PAW, 480 eV). A barrier joins r²SCAN's Fermi level to the bulk's HSE06 band edges through the electrostatic potential in that middle, with spin–orbit coupling in the valence edge. It and the interface energy are means of the cell's two interfaces. The interface energy is against the bulk semiconductor and the strained contact, whose strain energy is the learned potential's, at the chemical potentials given, which are in the middle of any range that is left free, and against the pure element for any added atoms. That with no reservoir has each cell at the potentials that favour it least, of those that the two crystals allow. A relaxation has settled once its forces are under 0.12 eV/Å and the next step promises under 0.03 eV, or once they are under 0.35 eV/Å and two steps have gained under 0.03 eV.", "check_against_measurements": {"summary": "This method failed its comparison with measurements on such contacts. Against published electron barriers of 13 contacts on GaN and AlN, it was 1.16 eV off (root mean square), though studies of n-type and p-type layers differ by more than that among themselves. Within one study, the difference between two contacts was 1.00 eV off, which is worse than the 0.42 eV of predicting none. AlGaN₂, BN, most compounds and interface energies are unchecked. That comparison came before the search was made to favour stoichiometric faces, and a rerun of most of its cases was still worse than predicting none. The calculated gaps of GaN and AlN are 3.15 and 5.61 eV, against a measured 3.43 (Liu et al., MRS Proceedings) and 6.02 (Physical Review B 82, 075208, 2010). So these values are this method's, and aren't known to be a real contact's.", "properties": {}}, "notes": ["every interface is clean and at 0 K; the search lets the outer 3 to 4 Å of each crystal mix, which for a reactive metal can take up most or all of the contact, as that may be only 11 Å thick", "the search is short and can miss the lowest arrangement, and the barriers have no image lowering or band bending", "the k-mesh is shifted to leave out the zone's centre, so states at a band's very edge aren't sampled; a negative barrier means that the Fermi level lies in the band, and its size is rough", "VASP supplied the band edges' small steps from the k-mesh to the true extrema, and the spin–orbit shift", "in choosing the cells, any more or less N than a stoichiometric face has was priced at whichever end of the semiconductor's range of chemical potentials favours it least"], "caution": "Some of these results are doubtful; see the notes after them.", "electron_barrier_eV": 2.9, "hole_barrier_eV": 2.89, "hse06_band_gap_eV": 5.78, "interface_energy_J_per_m2": 3.53, "interface_energy_with_no_reservoir_J_per_m2": 4.05, "values_are": "means over the cells", "cells_without_a_result": 0, "barrier_standard_error_eV": 0.19, "barrier_standard_error_is": "from the 0.27 eV by which such a contact's cells usually scatter", "chemical_potentials_against_the_elements_eV": {"B": -1.32, "N": -1.32, "Y": -1.78, "Pt": -0.89}, "cells": [{"contact_face": "(100)", "contact_strains_percent": [0.2, -5.5], "area_angstrom2": 55.4, "formula": "B90N90Pt32Y14", "electron_barrier_eV": 2.9, "hole_barrier_eV": 2.89, "interface_energy_J_per_m2": 3.49, "k_mesh": [4, 4, 1], "largest_force_eV_per_angstrom": 0.306, "relaxation_settled": true, "thickest_mixed_layer_angstrom": 0.0, "contact_atoms": 46, "contact_atoms_over_3.6_angstrom_from_the_semiconductors": 34, "structure_from_the_learned_potential": {"lattice_angstrom": [[0.0, 7.227, 0.0], [-7.665, 0.0, 0.0], [2.16, -0.01, 35.499]], "species": ["Y", "Y", "Pt", "Pt", "Pt", "Pt", "Y", "Y", "Pt", "Pt", "Pt", "Pt", "N", "N", "N", "B", "N", "B", "N", "N", "B", "B", "B", "B", "N", "B", "B", "N", "N", "B", "N", "N", "N", "B", "B", "B", "N", "N", "B", "N", "B", "N", "N", "B", "N", "B", "B", "B", "N", "B", "B", "B", "N", "N", "N", "B", "B", "N", "B", "N", "B", "N", "B", "N", "B", "B", "N", "B", "N", "N", "N", "B", "N", "N", "N", "N", "N", "N", "B", "B", "B", "B", "B", "B", "N", "N", "N", "N", "N", "N", "B", "B", "B", "B", "B", "B", "N", "N", "N", "N", "N", "N", "B", "B", "B", "B", "B", "B", "N", "N", "N", "N", "N", "N", "B", "B", "B", "B", "B", "B", "N", "N", "N", "N", "N", "N", "B", "B", "B", "B", "B", "B", "N", "N", "N", "N", "N", "N", "B", "B", "B", "B", "B", "B", "B", "B", "N", "N", "N", "B", "N", "B", "B", "N", "N", "B", "B", "B", "B", "N", "N", "B", "B", "N", "N", "N", "B", "N", "B", "N", "B", "N", "B", "N", "B", "N", "B", "B", "N", "N", "B", "B", "B", "B", "N", "N", "N", "B", "B", "N", "N", "N", "Pt", "Pt", "Pt", "Y", "Pt", "Y", "Pt", "Pt", "Pt", "Pt", "Y", "Y", "Pt", "Pt", "Pt", "Pt", "Y", "Y", "Pt", "Pt", "Pt", "Pt", "Y", "Y", "Pt", "Pt", "Pt", "Pt", "Y", "Y", "Pt", "Pt", "Pt", "Pt"], "cartesian_positions_angstrom": [[-1.822, 4.965, -14.31], [-5.557, 1.343, -14.231], [-6.393, 5.965, -13.527], [-0.742, 0.423, -13.632], [-4.462, 4.192, -13.46], [-2.788, 2.118, -13.442], [-0.044, 3.014, -11.986], [-3.727, 6.732, -11.761], [-0.816, 5.674, -11.807], [-4.658, 2.235, -11.577], [-2.822, 3.985, -11.355], [-6.69, 0.535, -11.382], [-5.08, 6.207, -9.619], [-0.032, 2.661, -9.589], [-2.561, 2.656, -9.553], [-6.429, 1.804, -9.561], [-2.581, 6.328, -9.552], [-1.294, 5.534, -9.562], [-5.154, 2.635, -9.51], [-7.638, 6.283, -9.532], [-3.792, 5.468, -9.427], [-3.862, 1.919, -9.433], [-6.374, 5.58, -9.351], [-1.289, 1.972, -9.333], [-1.289, 4.501, -8.347], [-5.117, 3.605, -8.316], [-0.018, 3.615, -8.325], [-6.393, 4.483, -8.335], [-3.839, 0.869, -8.324], [-5.107, -0.01, -8.309], [-1.29, 0.878, -8.32], [-3.825, 4.469, -8.304], [-6.398, 0.862, -8.313], [-2.571, -0.01, -8.3], [-2.552, 3.609, -8.281], [-7.666, -0.005, -8.294], [-7.67, 2.71, -7.035], [-5.11, 6.309, -7.032], [-6.391, 1.798, -7.016], [-5.121, 2.705, -7.029], [-1.28, 5.415, -7.021], [-2.559, 6.311, -7.024], [-2.555, 2.701, -7.019], [-3.832, 5.409, -6.998], [-7.674, 6.319, -7.016], [-3.844, 1.811, -7.007], [-6.395, 5.42, -6.988], [-1.277, 1.81, -6.984], [-1.283, 4.512, -5.751], [-7.668, 3.609, -5.746], [-5.116, -0.004, -5.743], [-2.56, -0.007, -5.744], [-6.392, 0.9, -5.749], [-3.835, 4.507, -5.745], [-6.39, 4.508, -5.748], [-5.113, 3.607, -5.742], [-2.556, 3.605, -5.734], [-3.841, 0.901, -5.756], [-7.668, -0.001, -5.736], [-1.281, 0.897, -5.748], [-1.276, 5.421, -4.463], [-7.67, 2.711, -4.474], [-3.835, 5.419, -4.466], [-5.113, 6.322, -4.474], [-6.391, 1.808, -4.467], [-3.838, 1.804, -4.464], [-2.557, 6.32, -4.474], [-1.28, 1.807, -4.464], [-2.562, 2.706, -4.468], [-7.667, 6.325, -4.472], [-5.113, 2.709, -4.473], [-6.391, 5.421, -4.465], [-1.278, 4.517, -3.194], [-1.278, 0.903, -3.194], [-6.387, 4.517, -3.194], [-6.387, 0.903, -3.194], [-3.832, 4.517, -3.194], [-3.832, 0.903, -3.194], [0.0, 0.0, -3.194], [0.0, 3.613, -3.194], [-5.11, 0.0, -3.194], [-5.11, 3.613, -3.194], [-2.555, 0.0, -3.194], [-2.555, 3.613, -3.194], [0.0, 6.323, -1.916], [0.0, 2.71, -1.916], [-5.11, 6.323, -1.916], [-5.11, 2.71, -1.916], [-2.555, 6.323, -1.916], [-2.555, 2.71, -1.916], [-6.387, 1.807, -1.916], [-6.387, 5.42, -1.916], [-3.832, 1.807, -1.916], [-3.832, 5.42, -1.916], [-1.278, 1.807, -1.916], [-1.278, 5.42, -1.916], [-6.387, 0.903, -0.639], [-6.387, 4.517, -0.639], [-3.832, 0.903, -0.639], [-3.832, 4.517, -0.639], [-1.278, 0.903, -0.639], [-1.278, 4.517, -0.639], [-5.11, 3.613, -0.639], [-5.11, 7.227, -0.639], [-2.555, 3.613, -0.639], [-2.555, 7.227, -0.639], [0.0, 3.613, -0.639], [0.0, 7.227, -0.639], [-5.11, 2.71, 0.639], [-5.11, 6.323, 0.639], [-2.555, 2.71, 0.639], [-2.555, 6.323, 0.639], [-7.665, 2.71, 0.639], [-7.665, 6.323, 0.639], [-3.832, 5.42, 0.639], [-3.832, 1.807, 0.639], [-1.278, 5.42, 0.639], [-1.278, 1.807, 0.639], [-6.387, 5.42, 0.639], [-6.387, 1.807, 0.639], [-3.832, 4.517, 1.916], [-3.832, 0.903, 1.916], [-1.278, 4.517, 1.916], [-1.278, 0.903, 1.916], [-6.387, 4.517, 1.916], [-6.387, 0.903, 1.916], [-2.555, 0.0, 1.916], [-2.555, 3.613, 1.916], [0.0, 0.0, 1.916], [0.0, 3.613, 1.916], [-5.11, 0.0, 1.916], [-5.11, 3.613, 1.916], [-2.555, 6.323, 3.194], [-2.555, 2.71, 3.194], [0.0, 6.323, 3.194], [0.0, 2.71, 3.194], [-5.11, 6.323, 3.194], [-5.11, 2.71, 3.194], [-1.278, 1.807, 3.194], [-1.278, 5.42, 3.194], [-6.387, 1.807, 3.194], [-6.387, 5.42, 3.194], [-3.832, 1.807, 3.194], [-3.832, 5.42, 3.194], [-2.553, -0.002, 4.458], [-5.11, 3.607, 4.46], [-6.385, 4.511, 4.473], [-1.278, 0.899, 4.471], [-3.837, 4.513, 4.475], [-0.002, -0.006, 4.465], [-6.388, 0.895, 4.476], [-2.558, 3.607, 4.466], [0.002, 3.611, 4.468], [-3.829, 0.899, 4.479], [-1.28, 4.51, 4.475], [-5.105, -0.003, 4.47], [-3.836, 5.429, 5.713], [-6.387, 1.808, 5.719], [-1.285, 1.801, 5.725], [-5.108, 2.702, 5.74], [-2.559, 6.317, 5.734], [-6.387, 5.416, 5.738], [-1.272, 5.42, 5.73], [-2.553, 2.708, 5.746], [0.002, 6.319, 5.752], [-0.006, 2.696, 5.754], [-3.827, 1.806, 5.748], [-5.111, 6.324, 5.757], [-5.115, 3.613, 7.015], [-1.288, 0.862, 7.024], [-2.561, -0.006, 7.012], [-6.388, 4.482, 7.032], [-2.547, 3.61, 7.026], [-3.83, 4.497, 7.041], [-0.011, 3.601, 7.037], [-1.277, 4.492, 7.054], [-5.107, 0.002, 7.052], [0.007, 0.0, 7.041], [-6.386, 0.879, 7.058], [-3.834, 0.893, 7.075], [-3.825, 5.587, 8.052], [-6.415, 1.971, 8.07], [-1.249, 5.534, 8.167], [-1.329, 1.848, 8.163], [-7.624, 6.254, 8.235], [-5.156, 2.678, 8.255], [-2.541, 2.712, 8.274], [-3.835, 1.93, 8.287], [-6.356, 5.412, 8.288], [-2.552, 6.262, 8.288], [-5.088, 6.267, 8.313], [-0.042, 2.595, 8.341], [-6.084, 4.134, 10.108], [-2.263, 0.379, 10.103], [-0.446, 5.839, 10.307], [-1.388, 3.117, 10.495], [-4.304, 2.042, 10.523], [-5.062, 6.612, 10.715], [-2.331, 5.716, 12.16], [-6.392, 2.344, 12.247], [-0.63, 0.542, 12.211], [-4.364, 4.016, 12.352], [-7.215, 4.95, 12.963], [-3.287, 1.338, 13.021], [-0.551, 2.205, 14.28], [-4.228, 5.986, 14.121], [-6.299, 0.391, 14.058], [-2.397, 4.09, 14.264], [-5.32, 3.142, 15.058], [-1.444, 6.752, 15.125], [-6.237, 5.801, 16.002], [-2.507, 2.299, 16.203], [-0.479, 3.995, 16.218], [-4.446, 0.515, 16.119], [-3.428, 4.963, 17.087], [-7.189, 1.35, 17.126], [-0.441, 5.914, 18.024], [-4.384, 2.188, 18.218], [-6.158, 4.14, 18.111], [-2.467, 0.384, 18.014], [-5.289, 6.758, 19.162], [-1.511, 3.133, 19.096], [-6.405, 2.368, 20.083], [-2.415, 5.804, 19.934], [-0.564, 0.465, 19.977], [-4.314, 3.977, 20.193]]}, "structure_relaxed_in_r2scan": {"lattice_angstrom": [[0.0, 7.227, 0.0], [-7.665, 0.0, 0.0], [2.178, -0.005, 35.556]], "species": ["Y", "Y", "Pt", "Pt", "Pt", "Pt", "Y", "Y", "Pt", "Pt", "Pt", "Pt", "N", "N", "N", "B", "N", "B", "N", "N", "B", "B", "B", "B", "N", "B", "B", "N", "N", "B", "N", "N", "N", "B", "B", "B", "N", "N", "B", "N", "B", "N", "N", "B", "N", "B", "B", "B", "N", "B", "B", "B", "N", "N", "N", "B", "B", "N", "B", "N", "B", "N", "B", "N", "B", "B", "N", "B", "N", "N", "N", "B", "N", "N", "N", "N", "N", "N", "B", "B", "B", "B", "B", "B", "N", "N", "N", "N", "N", "N", "B", "B", "B", "B", "B", "B", "N", "N", "N", "N", "N", "N", "B", "B", "B", "B", "B", "B", "N", "N", "N", "N", "N", "N", "B", "B", "B", "B", "B", "B", "N", "N", "N", "N", "N", "N", "B", "B", "B", "B", "B", "B", "N", "N", "N", "N", "N", "N", "B", "B", "B", "B", "B", "B", "B", "B", "N", "N", "N", "B", "N", "B", "B", "N", "N", "B", "B", "B", "B", "N", "N", "B", "B", "N", "N", "N", "B", "N", "B", "N", "B", "N", "B", "N", "B", "N", "B", "B", "N", "N", "B", "B", "B", "B", "N", "N", "N", "B", "B", "N", "N", "N", "Pt", "Pt", "Pt", "Y", "Pt", "Y", "Pt", "Pt", "Pt", "Pt", "Y", "Y", "Pt", "Pt", "Pt", "Pt", "Y", "Y", "Pt", "Pt", "Pt", "Pt", "Y", "Y", "Pt", "Pt", "Pt", "Pt", "Y", "Y", "Pt", "Pt", "Pt", "Pt"], "cartesian_positions_angstrom": [[-1.928, 4.981, -14.246], [-5.551, 1.364, -14.207], [-6.451, 5.997, -13.596], [-0.812, 0.427, -13.619], [-4.552, 4.231, -13.457], [-2.778, 2.2, -13.41], [-0.079, 3.024, -11.99], [-3.74, 6.783, -11.668], [-0.8, 5.662, -11.788], [-4.686, 2.259, -11.583], [-2.914, 4.037, -11.327], [-6.724, 0.527, -11.415], [-5.079, 6.22, -9.616], [-0.045, 2.677, -9.598], [-2.564, 2.689, -9.537], [-6.418, 1.828, -9.573], [-2.581, 6.365, -9.54], [-1.294, 5.561, -9.6], [-5.153, 2.672, -9.503], [-7.62, 6.319, -9.54], [-3.775, 5.437, -9.473], [-3.873, 1.924, -9.474], [-6.371, 5.598, -9.353], [-1.299, 1.998, -9.321], [-1.283, 4.533, -8.344], [-5.12, 3.621, -8.33], [-0.022, 3.637, -8.347], [-6.396, 4.506, -8.328], [-3.852, 0.891, -8.324], [-5.111, -0.004, -8.339], [-1.284, 0.9, -8.312], [-3.826, 4.491, -8.286], [-6.39, 0.885, -8.311], [-2.58, 0.014, -8.32], [-2.546, 3.634, -8.294], [-7.657, 0.017, -8.315], [-7.674, 2.717, -7.037], [-5.116, 6.322, -7.031], [-6.39, 1.81, -7.033], [-5.116, 2.711, -7.023], [-1.283, 5.43, -7.036], [-2.562, 6.328, -7.019], [-2.555, 2.712, -7.009], [-3.836, 5.424, -7.009], [-7.67, 6.329, -7.019], [-3.842, 1.812, -7.019], [-6.396, 5.428, -7.004], [-1.281, 1.816, -6.996], [-1.277, 4.515, -5.752], [-7.667, 3.611, -5.758], [-5.115, -0.0, -5.752], [-2.56, -0.005, -5.75], [-6.392, 0.902, -5.75], [-3.837, 4.515, -5.74], [-6.391, 4.516, -5.745], [-5.113, 3.609, -5.75], [-2.557, 3.616, -5.741], [-3.837, 0.901, -5.747], [-7.668, -0.003, -5.744], [-1.28, 0.902, -5.741], [-1.281, 5.42, -4.473], [-7.666, 2.714, -4.472], [-3.834, 5.42, -4.468], [-5.11, 6.325, -4.47], [-6.391, 1.806, -4.472], [-3.838, 1.808, -4.469], [-2.557, 6.324, -4.467], [-1.277, 1.808, -4.466], [-2.557, 2.708, -4.466], [-7.668, 6.322, -4.466], [-5.115, 2.711, -4.469], [-6.388, 5.424, -4.467], [-1.278, 4.517, -3.194], [-1.278, 0.903, -3.194], [-6.387, 4.517, -3.194], [-6.387, 0.903, -3.194], [-3.832, 4.517, -3.194], [-3.832, 0.903, -3.194], [0.0, 0.0, -3.194], [0.0, 3.613, -3.194], [-5.11, 0.0, -3.194], [-5.11, 3.613, -3.194], [-2.555, 0.0, -3.194], [-2.555, 3.613, -3.194], [0.0, 6.323, -1.916], [0.0, 2.71, -1.916], [-5.11, 6.323, -1.916], [-5.11, 2.71, -1.916], [-2.555, 6.323, -1.916], [-2.555, 2.71, -1.916], [-6.387, 1.807, -1.916], [-6.387, 5.42, -1.916], [-3.832, 1.807, -1.916], [-3.832, 5.42, -1.916], [-1.278, 1.807, -1.916], [-1.278, 5.42, -1.916], [-6.387, 0.903, -0.639], [-6.387, 4.517, -0.639], [-3.832, 0.903, -0.639], [-3.832, 4.517, -0.639], [-1.278, 0.903, -0.639], [-1.278, 4.517, -0.639], [-5.11, 3.613, -0.639], [-5.11, 7.227, -0.639], [-2.555, 3.613, -0.639], [-2.555, 7.227, -0.639], [0.0, 3.613, -0.639], [0.0, 7.227, -0.639], [-5.11, 2.71, 0.639], [-5.11, 6.323, 0.639], [-2.555, 2.71, 0.639], [-2.555, 6.323, 0.639], [-7.665, 2.71, 0.639], [-7.665, 6.323, 0.639], [-3.832, 5.42, 0.639], [-3.832, 1.807, 0.639], [-1.278, 5.42, 0.639], [-1.278, 1.807, 0.639], [-6.387, 5.42, 0.639], [-6.387, 1.807, 0.639], [-3.832, 4.517, 1.916], [-3.832, 0.903, 1.916], [-1.278, 4.517, 1.916], [-1.278, 0.903, 1.916], [-6.387, 4.517, 1.916], [-6.387, 0.903, 1.916], [-2.555, 0.0, 1.916], [-2.555, 3.613, 1.916], [0.0, 0.0, 1.916], [0.0, 3.613, 1.916], [-5.11, 0.0, 1.916], [-5.11, 3.613, 1.916], [-2.555, 6.323, 3.194], [-2.555, 2.71, 3.194], [0.0, 6.323, 3.194], [0.0, 2.71, 3.194], [-5.11, 6.323, 3.194], [-5.11, 2.71, 3.194], [-1.278, 1.807, 3.194], [-1.278, 5.42, 3.194], [-6.387, 1.807, 3.194], [-6.387, 5.42, 3.194], [-3.832, 1.807, 3.194], [-3.832, 5.42, 3.194], [-2.554, 0.006, 4.465], [-5.115, 3.616, 4.466], [-6.389, 4.524, 4.48], [-1.274, 0.908, 4.471], [-3.837, 4.519, 4.469], [0.003, -0.002, 4.472], [-6.382, 0.905, 4.475], [-2.556, 3.612, 4.472], [0.001, 3.618, 4.47], [-3.831, 0.91, 4.484], [-1.277, 4.52, 4.477], [-5.104, 0.001, 4.475], [-3.834, 5.434, 5.723], [-6.383, 1.819, 5.733], [-1.277, 1.817, 5.741], [-5.113, 2.724, 5.741], [-2.561, 6.329, 5.734], [-6.386, 5.429, 5.764], [-1.27, 5.433, 5.748], [-2.551, 2.718, 5.74], [0.006, 6.331, 5.747], [0.003, 2.716, 5.752], [-3.834, 1.826, 5.768], [-5.103, 6.337, 5.756], [-5.12, 3.631, 7.041], [-1.286, 0.879, 7.015], [-2.566, 0.023, 7.02], [-6.387, 4.498, 7.038], [-2.538, 3.625, 7.046], [-3.83, 4.517, 7.038], [-0.004, 3.611, 7.064], [-1.266, 4.503, 7.05], [-5.094, 0.026, 7.071], [0.006, 0.01, 7.057], [-6.385, 0.897, 7.056], [-3.831, 0.917, 7.07], [-3.818, 5.614, 8.046], [-6.407, 1.989, 8.079], [-1.24, 5.538, 8.2], [-1.342, 1.824, 8.201], [-7.626, 6.288, 8.231], [-5.156, 2.707, 8.265], [-2.537, 2.751, 8.267], [-3.821, 1.943, 8.328], [-6.363, 5.44, 8.3], [-2.55, 6.301, 8.261], [-5.073, 6.294, 8.323], [-0.036, 2.606, 8.342], [-6.057, 4.139, 10.143], [-2.199, 0.424, 10.054], [-0.427, 5.873, 10.309], [-1.374, 3.171, 10.392], [-4.315, 2.048, 10.513], [-5.034, 6.636, 10.714], [-2.333, 5.812, 12.139], [-6.324, 2.381, 12.326], [-0.56, 0.616, 12.184], [-4.301, 4.041, 12.342], [-7.226, 4.977, 12.934], [-3.184, 1.368, 12.969], [-0.533, 2.202, 14.376], [-4.162, 6.051, 14.106], [-6.326, 0.352, 14.065], [-2.325, 4.163, 14.239], [-5.299, 3.127, 14.996], [-1.403, 6.777, 15.185], [-6.22, 5.689, 15.939], [-2.633, 2.35, 16.176], [-0.565, 3.986, 16.357], [-4.522, 0.501, 16.169], [-3.481, 4.987, 17.08], [-7.121, 1.374, 17.2], [-0.3, 5.965, 18.109], [-4.38, 2.077, 18.344], [-6.079, 4.113, 18.114], [-2.373, 0.369, 17.925], [-5.301, 6.738, 19.285], [-1.536, 3.159, 19.095], [-6.445, 2.429, 20.17], [-2.407, 5.806, 19.902], [-0.62, 0.545, 20.048], [-4.283, 3.96, 20.227]]}}, {"contact_face": "(100)", "contact_strains_percent": [0.2, -5.5], "area_angstrom2": 55.4, "formula": "B90N90Pt28Y12", "electron_barrier_eV": 2.9, "hole_barrier_eV": 2.89, "interface_energy_J_per_m2": 3.58, "k_mesh": [6, 4, 1], "largest_force_eV_per_angstrom": 0.238, "relaxation_settled": false, "thickest_mixed_layer_angstrom": 0.0, "contact_atoms": 40, "contact_atoms_over_3.6_angstrom_from_the_semiconductors": 28, "structure_from_the_learned_potential": {"lattice_angstrom": [[5.11, 0.0, 0.0], [0.0, 10.84, 0.0], [0.064, 3.611, 33.437]], "species": ["Y", "Y", "Pt", "Pt", "Pt", "Pt", "Y", "Y", "Pt", "Pt", "Pt", "Pt", "N", "N", "N", "N", "N", "B", "B", "N", "B", "B", "B", "B", "B", "N", "N", "N", "N", "B", "B", "B", "B", "N", "N", "B", "N", "N", "N", "N", "N", "B", "B", "B", "N", "B", "B", "B", "B", "N", "N", "B", "B", "B", "N", "B", "N", "B", "N", "N", "B", "N", "B", "N", "N", "N", "B", "B", "B", "N", "N", "B", "N", "N", "N", "N", "N", "N", "B", "B", "B", "B", "B", "B", "N", "N", "N", "N", "N", "N", "B", "B", "B", "B", "B", "B", "N", "N", "N", "N", "N", "N", "B", "B", "B", "B", "B", "B", "N", "N", "N", "N", "N", "N", "B", "B", "B", "B", "B", "B", "N", "N", "N", "N", "N", "N", "B", "B", "B", "B", "B", "B", "N", "N", "N", "N", "N", "N", "B", "B", "B", "B", "B", "B", "B", "B", "N", "N", "B", "B", "N", "N", "N", "B", "N", "B", "N", "B", "B", "B", "B", "B", "B", "N", "N", "N", "N", "N", "B", "B", "N", "N", "B", "B", "N", "B", "N", "N", "N", "B", "B", "B", "B", "N", "B", "B", "B", "N", "N", "N", "N", "N", "Pt", "Pt", "Pt", "Pt", "Y", "Y", "Pt", "Pt", "Pt", "Pt", "Y", "Y", "Pt", "Pt", "Pt", "Pt", "Y", "Y", "Pt", "Pt", "Pt", "Pt", "Y", "Y", "Pt", "Pt", "Pt", "Pt"], "cartesian_positions_angstrom": [[5.076, 7.467, -14.294], [5.084, 2.031, -14.289], [1.189, 4.733, -13.564], [3.776, 10.349, -13.4], [3.75, 4.805, -13.491], [1.212, 10.274, -13.446], [2.534, 1.986, -11.93], [2.52, 7.266, -11.831], [5.045, 8.674, -11.678], [5.088, 3.325, -11.608], [5.08, 5.972, -11.521], [5.101, 0.644, -11.181], [2.54, 2.549, -9.628], [2.559, 6.273, -9.602], [2.563, 9.878, -9.583], [5.111, 9.955, -9.513], [5.099, 2.7, -9.5], [1.208, 1.812, -9.483], [3.877, 1.822, -9.479], [0.007, 6.254, -9.46], [3.844, 9.175, -9.454], [1.279, 9.203, -9.414], [1.291, 5.55, -9.36], [3.83, 5.549, -9.368], [2.554, 3.551, -8.36], [1.29, 4.472, -8.334], [3.812, 4.471, -8.341], [1.271, 8.116, -8.319], [3.834, 8.116, -8.322], [2.551, 10.827, -8.305], [5.105, 3.62, -8.294], [2.556, 7.239, -8.302], [5.105, 7.256, -8.278], [3.832, 0.865, -8.279], [1.265, 0.863, -8.272], [5.103, 0.003, -8.232], [2.552, 2.695, -7.038], [2.55, 6.326, -7.024], [5.104, 6.313, -7.016], [2.549, 9.922, -7.013], [-0.007, 2.704, -7.016], [3.827, 1.793, -6.996], [1.28, 5.419, -6.994], [1.274, 1.799, -6.999], [5.104, 9.915, -6.99], [3.82, 5.416, -7.003], [1.276, 9.031, -6.981], [3.824, 9.028, -6.987], [2.553, 3.603, -5.747], [1.275, 4.505, -5.752], [3.828, 4.507, -5.755], [2.553, -0.006, -5.727], [-0.004, 3.603, -5.737], [2.553, 7.225, -5.73], [3.828, 0.893, -5.732], [-0.003, -0.003, -5.72], [1.278, 8.117, -5.738], [-0.003, 7.227, -5.73], [1.275, 0.896, -5.738], [3.825, 8.116, -5.74], [3.832, 1.805, -4.458], [2.554, 2.708, -4.474], [3.834, 5.418, -4.462], [-0.002, 2.708, -4.468], [2.557, 6.322, -4.473], [5.108, 6.324, -4.472], [1.28, 9.028, -4.452], [1.279, 5.421, -4.46], [1.277, 1.805, -4.458], [2.552, 9.93, -4.466], [-0.0, 9.929, -4.464], [3.83, 9.031, -4.457], [3.832, 4.517, -3.194], [3.832, 8.13, -3.194], [3.832, 0.903, -3.194], [1.278, 4.517, -3.194], [1.278, 8.13, -3.194], [1.278, 0.903, -3.194], [0.0, 7.227, -3.194], [0.0, 0.0, -3.194], [0.0, 3.613, -3.194], [2.555, 7.227, -3.194], [2.555, 0.0, -3.194], [2.555, 3.613, -3.194], [0.0, 6.323, -1.916], [0.0, 9.936, -1.916], [0.0, 2.71, -1.916], [2.555, 6.323, -1.916], [2.555, 9.936, -1.916], [2.555, 2.71, -1.916], [1.278, 9.033, -1.916], [1.278, 1.807, -1.916], [1.278, 5.42, -1.916], [3.832, 9.033, -1.916], [3.832, 1.807, -1.916], [3.832, 5.42, -1.916], [1.278, 8.13, -0.639], [1.278, 0.903, -0.639], [1.278, 4.517, -0.639], [3.832, 8.13, -0.639], [3.832, 0.903, -0.639], [3.832, 4.517, -0.639], [2.555, 0.0, -0.639], [2.555, 3.613, -0.639], [2.555, 7.227, -0.639], [5.11, 0.0, -0.639], [5.11, 3.613, -0.639], [5.11, 7.227, -0.639], [2.555, 9.936, 0.639], [2.555, 2.71, 0.639], [2.555, 6.323, 0.639], [0.0, 9.936, 0.639], [0.0, 2.71, 0.639], [0.0, 6.323, 0.639], [3.832, 1.807, 0.639], [3.832, 5.42, 0.639], [3.832, 9.033, 0.639], [1.278, 1.807, 0.639], [1.278, 5.42, 0.639], [1.278, 9.033, 0.639], [3.832, 0.903, 1.916], [3.832, 4.517, 1.916], [3.832, 8.13, 1.916], [1.278, 0.903, 1.916], [1.278, 4.517, 1.916], [1.278, 8.13, 1.916], [0.0, 3.613, 1.916], [0.0, 7.227, 1.916], [0.0, 0.0, 1.916], [2.555, 3.613, 1.916], [2.555, 7.227, 1.916], [2.555, 0.0, 1.916], [0.0, 2.71, 3.194], [0.0, 6.323, 3.194], [0.0, 9.936, 3.194], [2.555, 2.71, 3.194], [2.555, 6.323, 3.194], [2.555, 9.936, 3.194], [1.278, 5.42, 3.194], [1.278, 9.033, 3.194], [1.278, 1.807, 3.194], [3.832, 5.42, 3.194], [3.832, 9.033, 3.194], [3.832, 1.807, 3.194], [2.556, -0.004, 4.457], [2.554, 3.611, 4.45], [3.83, 4.512, 4.462], [1.275, 4.512, 4.463], [-0.001, 0.004, 4.46], [-0.003, 3.61, 4.465], [1.279, 0.898, 4.471], [3.829, 0.9, 4.472], [1.274, 8.132, 4.48], [2.557, 7.226, 4.465], [3.833, 8.135, 4.48], [5.107, 7.226, 4.472], [2.552, 2.69, 5.722], [1.27, 1.811, 5.715], [1.265, 9.032, 5.728], [3.835, 1.809, 5.723], [1.273, 5.407, 5.726], [3.841, 9.035, 5.727], [3.834, 5.413, 5.72], [-0.004, 2.701, 5.754], [2.551, 9.928, 5.752], [2.551, 6.321, 5.751], [-0.001, 9.941, 5.757], [-0.0, 6.311, 5.762], [2.556, 3.61, 6.966], [2.551, 0.032, 7.022], [3.822, 4.479, 7.002], [1.286, 4.48, 7.01], [2.557, 7.236, 7.028], [-0.004, 0.02, 7.034], [1.278, 0.899, 7.052], [-0.002, 3.599, 7.049], [3.822, 0.892, 7.05], [1.264, 8.087, 7.068], [3.845, 8.092, 7.065], [-0.002, 7.169, 7.085], [1.272, 9.166, 8.089], [3.836, 9.17, 8.096], [1.273, 1.984, 8.144], [2.55, 9.865, 8.198], [3.816, 1.948, 8.2], [3.776, 5.442, 8.204], [1.334, 5.442, 8.212], [2.557, 6.315, 8.225], [2.546, 2.731, 8.242], [-0.007, 2.653, 8.32], [0.004, 9.88, 8.326], [5.108, 6.167, 8.349], [2.554, 4.268, 9.909], [2.602, 9.593, 10.257], [2.571, 6.949, 10.335], [2.655, 1.458, 10.395], [0.053, 0.046, 10.557], [5.125, 5.604, 10.657], [1.341, 3.012, 12.171], [3.888, 3.147, 12.124], [1.326, 8.369, 12.269], [3.878, 8.402, 12.244], [2.611, 0.248, 13.014], [2.6, 5.652, 13.011], [0.044, 9.741, 14.211], [0.06, 4.317, 14.149], [0.012, 7.014, 14.168], [-0.008, 1.606, 14.043], [2.609, 8.378, 15.052], [2.625, 2.971, 15.022], [1.482, 5.674, 15.958], [1.478, 0.381, 15.95], [4.036, 5.626, 16.204], [4.032, 0.325, 16.218], [0.045, 8.372, 17.101], [0.066, 2.964, 17.131], [2.606, 7.013, 17.998], [2.599, 1.604, 18.125], [2.567, 4.313, 18.01], [2.552, 9.737, 17.955]]}, "structure_relaxed_in_r2scan": {"lattice_angstrom": [[5.11, 0.0, 0.0], [0.0, 10.84, 0.0], [0.062, 3.597, 33.445]], "species": ["Y", "Y", "Pt", "Pt", "Pt", "Pt", "Y", "Y", "Pt", "Pt", "Pt", "Pt", "N", "N", "N", "N", "N", "B", "B", "N", "B", "B", "B", "B", "B", "N", "N", "N", "N", "B", "B", "B", "B", "N", "N", "B", "N", "N", "N", "N", "N", "B", "B", "B", "N", "B", "B", "B", "B", "N", "N", "B", "B", "B", "N", "B", "N", "B", "N", "N", "B", "N", "B", "N", "N", "N", "B", "B", "B", "N", "N", "B", "N", "N", "N", "N", "N", "N", "B", "B", "B", "B", "B", "B", "N", "N", "N", "N", "N", "N", "B", "B", "B", "B", "B", "B", "N", "N", "N", "N", "N", "N", "B", "B", "B", "B", "B", "B", "N", "N", "N", "N", "N", "N", "B", "B", "B", "B", "B", "B", "N", "N", "N", "N", "N", "N", "B", "B", "B", "B", "B", "B", "N", "N", "N", "N", "N", "N", "B", "B", "B", "B", "B", "B", "B", "B", "N", "N", "B", "B", "N", "N", "N", "B", "N", "B", "N", "B", "B", "B", "B", "B", "B", "N", "N", "N", "N", "N", "B", "B", "N", "N", "B", "B", "N", "B", "N", "N", "N", "B", "B", "B", "B", "N", "B", "B", "B", "N", "N", "N", "N", "N", "Pt", "Pt", "Pt", "Pt", "Y", "Y", "Pt", "Pt", "Pt", "Pt", "Y", "Y", "Pt", "Pt", "Pt", "Pt", "Y", "Y", "Pt", "Pt", "Pt", "Pt", "Y", "Y", "Pt", "Pt", "Pt", "Pt"], "cartesian_positions_angstrom": [[5.095, 7.406, -14.205], [5.092, 1.959, -14.226], [1.19, 4.635, -13.536], [3.71, 10.335, -13.342], [3.754, 4.826, -13.471], [1.164, 10.137, -13.504], [2.557, 2.025, -11.926], [2.536, 7.279, -11.764], [5.011, 8.698, -11.596], [5.108, 3.343, -11.528], [5.116, 5.951, -11.489], [5.137, 0.64, -11.206], [2.552, 2.568, -9.638], [2.555, 6.287, -9.572], [2.557, 9.891, -9.594], [5.119, 9.965, -9.506], [5.102, 2.717, -9.479], [1.203, 1.81, -9.528], [3.892, 1.834, -9.497], [0.002, 6.27, -9.435], [3.85, 9.154, -9.532], [1.278, 9.193, -9.458], [1.273, 5.539, -9.402], [3.835, 5.545, -9.391], [2.552, 3.56, -8.385], [1.292, 4.484, -8.33], [3.815, 4.487, -8.327], [1.276, 8.141, -8.316], [3.838, 8.141, -8.318], [2.553, 10.838, -8.343], [5.108, 3.634, -8.308], [2.559, 7.259, -8.326], [5.108, 7.285, -8.305], [3.837, 0.882, -8.285], [1.269, 0.885, -8.282], [5.11, 0.022, -8.266], [2.555, 2.708, -7.042], [2.555, 6.34, -7.027], [5.111, 6.333, -7.018], [2.555, 9.943, -7.016], [-0.001, 2.718, -7.016], [3.829, 1.81, -7.018], [1.285, 5.432, -7.02], [1.28, 1.808, -7.021], [5.11, 9.938, -7.0], [3.825, 5.432, -7.017], [1.282, 9.052, -7.006], [3.828, 9.05, -7.017], [2.555, 3.612, -5.762], [1.279, 4.519, -5.76], [3.832, 4.519, -5.757], [2.555, 0.005, -5.744], [0.0, 3.611, -5.748], [2.556, 7.232, -5.743], [3.833, 0.905, -5.741], [-0.0, 0.002, -5.734], [1.277, 8.129, -5.746], [-0.001, 7.226, -5.738], [1.276, 0.905, -5.741], [3.833, 8.13, -5.748], [3.831, 1.809, -4.47], [2.555, 2.714, -4.475], [3.83, 5.419, -4.471], [-0.0, 2.712, -4.467], [2.554, 6.323, -4.47], [5.111, 6.319, -4.466], [1.278, 9.035, -4.467], [1.28, 5.418, -4.472], [1.279, 1.809, -4.47], [2.555, 9.937, -4.468], [-0.001, 9.935, -4.463], [3.831, 9.034, -4.468], [3.832, 4.517, -3.194], [3.832, 8.13, -3.194], [3.832, 0.903, -3.194], [1.278, 4.517, -3.194], [1.278, 8.13, -3.194], [1.278, 0.903, -3.194], [0.0, 7.227, -3.194], [0.0, 0.0, -3.194], [0.0, 3.613, -3.194], [2.555, 7.227, -3.194], [2.555, 0.0, -3.194], [2.555, 3.613, -3.194], [0.0, 6.323, -1.916], [0.0, 9.936, -1.916], [0.0, 2.71, -1.916], [2.555, 6.323, -1.916], [2.555, 9.936, -1.916], [2.555, 2.71, -1.916], [1.278, 9.033, -1.916], [1.278, 1.807, -1.916], [1.278, 5.42, -1.916], [3.832, 9.033, -1.916], [3.832, 1.807, -1.916], [3.832, 5.42, -1.916], [1.278, 8.13, -0.639], [1.278, 0.903, -0.639], [1.278, 4.517, -0.639], [3.832, 8.13, -0.639], [3.832, 0.903, -0.639], [3.832, 4.517, -0.639], [2.555, 0.0, -0.639], [2.555, 3.613, -0.639], [2.555, 7.227, -0.639], [5.11, 0.0, -0.639], [5.11, 3.613, -0.639], [5.11, 7.227, -0.639], [2.555, 9.936, 0.639], [2.555, 2.71, 0.639], [2.555, 6.323, 0.639], [0.0, 9.936, 0.639], [0.0, 2.71, 0.639], [0.0, 6.323, 0.639], [3.832, 1.807, 0.639], [3.832, 5.42, 0.639], [3.832, 9.033, 0.639], [1.278, 1.807, 0.639], [1.278, 5.42, 0.639], [1.278, 9.033, 0.639], [3.832, 0.903, 1.916], [3.832, 4.517, 1.916], [3.832, 8.13, 1.916], [1.278, 0.903, 1.916], [1.278, 4.517, 1.916], [1.278, 8.13, 1.916], [0.0, 3.613, 1.916], [0.0, 7.227, 1.916], [0.0, 0.0, 1.916], [2.555, 3.613, 1.916], [2.555, 7.227, 1.916], [2.555, 0.0, 1.916], [0.0, 2.71, 3.194], [0.0, 6.323, 3.194], [0.0, 9.936, 3.194], [2.555, 2.71, 3.194], [2.555, 6.323, 3.194], [2.555, 9.936, 3.194], [1.278, 5.42, 3.194], [1.278, 9.033, 3.194], [1.278, 1.807, 3.194], [3.832, 5.42, 3.194], [3.832, 9.033, 3.194], [3.832, 1.807, 3.194], [2.556, -0.002, 4.467], [2.555, 3.615, 4.462], [3.834, 4.514, 4.464], [1.276, 4.516, 4.465], [-0.002, 0.007, 4.466], [0.0, 3.613, 4.472], [1.279, 0.902, 4.471], [3.831, 0.902, 4.473], [1.274, 8.129, 4.477], [2.556, 7.223, 4.473], [3.835, 8.13, 4.479], [5.109, 7.221, 4.486], [2.557, 2.706, 5.726], [1.273, 1.824, 5.727], [1.267, 9.037, 5.74], [3.836, 1.815, 5.747], [1.278, 5.414, 5.748], [3.842, 9.037, 5.746], [3.832, 5.416, 5.743], [-0.002, 2.711, 5.745], [2.553, 9.934, 5.74], [2.555, 6.328, 5.74], [-0.0, 9.949, 5.746], [-0.0, 6.308, 5.761], [2.558, 3.633, 6.99], [2.556, 0.056, 7.021], [3.826, 4.496, 7.016], [1.287, 4.495, 7.015], [2.557, 7.249, 7.029], [-0.005, 0.032, 7.044], [1.279, 0.918, 7.042], [-0.002, 3.614, 7.066], [3.826, 0.909, 7.05], [1.26, 8.097, 7.058], [3.852, 8.1, 7.062], [0.0, 7.168, 7.102], [1.28, 9.165, 8.106], [3.827, 9.157, 8.139], [1.271, 1.99, 8.149], [2.548, 9.893, 8.16], [3.818, 1.917, 8.272], [3.768, 5.444, 8.238], [1.35, 5.435, 8.248], [2.559, 6.337, 8.203], [2.546, 2.735, 8.236], [-0.001, 2.67, 8.32], [0.005, 9.907, 8.295], [5.112, 6.187, 8.365], [2.558, 4.252, 9.934], [2.629, 9.563, 10.213], [2.58, 6.958, 10.252], [2.731, 1.473, 10.328], [0.078, 0.04, 10.499], [5.136, 5.631, 10.653], [1.321, 2.881, 12.153], [3.88, 3.132, 12.146], [1.343, 8.293, 12.251], [3.889, 8.373, 12.207], [2.632, 0.211, 12.932], [2.623, 5.623, 12.958], [0.046, 9.706, 14.158], [0.106, 4.258, 14.175], [-0.02, 6.953, 14.154], [-0.036, 1.554, 14.074], [2.619, 8.355, 15.024], [2.641, 2.922, 15.017], [1.666, 5.681, 15.834], [1.611, 0.298, 15.851], [4.219, 5.57, 16.336], [4.166, 0.184, 16.315], [0.055, 8.292, 17.142], [0.074, 2.866, 17.138], [2.625, 6.895, 18.062], [2.641, 1.496, 18.134], [2.545, 4.201, 17.958], [2.505, 9.649, 17.965]]}}], "notes_on_the_results": {"notes": ["the relaxation of cell 2 stopped before it had settled, so those values aren't a fully relaxed interface's", "the search could add or remove atoms at the chemical potentials given, as if from a reservoir, and the interface energy includes what that gained; had the two crystals been their only source, with pure elements left over, the same cells would give 4.05 J/m², or less if those elements reacted in turn"]}, "run_times": ["structure search with the learned potential PET-MAD, 3 runs (156 to 226 atoms): 516 to 1,382 s each on 16 vCPUs (AMD EPYC, Intel Xeon).", "r²SCAN relaxation in our DFT code, 2 runs (220 to 226 atoms): 540 to 1,303 s each on 16 vCPUs (Intel Xeon).", "r²SCAN single point in our DFT code (226 atoms): 759 s on 16 vCPUs (Intel Xeon).", "r²SCAN single point in our DFT code (220 atoms): 229 s on 16 vCPUs (Intel Xeon)."]}